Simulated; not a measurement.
{"formula": "Ni2CoTi3(PO4)6", "space_group": "P1", "property": "band gap", "method": {"name": "HSE06, without phonons or spin–orbit coupling", "program": "dft", "known_error": "In our tests on 44 magnetic insulators of 3d metals, HSE06 missed the measured gap, mostly an edge of absorption, by 0.7 eV on average, and was usually too wide."}, "notes": ["The least direct gap is taken within one spin.", "Coordinates of k are in the reciprocal axes of the conventional cell.", "The remaining notes are on the crystal's structure and ground state.", "r²SCAN+U can choose the wrong magnetic order, or give one to a crystal that really has none.", "With a U, an order of the d orbitals can distort a crystal far more than it really does."], "caution": "The crystal's structure or ground state is in some doubt; see the notes after the results.", "values": {"band_gap_eV": 2.43, "gap_type": "indirect, but nearly direct", "valence_top_at": "zone-boundary point k = (0, 0.5, 0.5)", "conduction_bottom_at": "Γ", "least_direct_gap_eV": 2.46, "least_direct_gap_at": "Γ", "sizes_of_the_largest_moments_within_atomic_spheres_μB": {"Co": 2.61, "Ni": 1.77}}, "structure": {"cell": {"a": 8.396, "b": 8.404, "c": 8.407, "alpha": 61.21, "beta": 61.19, "gamma": 61.26}, "sites": [["Ni", "1a", 0, 0, 0], ["Ni", "1a", 0.5001, 0.4987, 0.4994], ["Co", "1a", 0.1414, 0.1375, 0.1374], ["Ti", "1a", 0.3531, 0.3523, 0.3525], ["Ti", "1a", 0.6435, 0.6422, 0.6434], ["Ti", "1a", 0.856, 0.8556, 0.855], ["P", "1a", 0.0459, 0.7449, 0.4539], ["P", "1a", 0.2445, 0.543, 0.9508], ["P", "1a", 0.4544, 0.0442, 0.7449], ["P", "1a", 0.5432, 0.9492, 0.2452], ["P", "1a", 0.7465, 0.4535, 0.0446], ["P", "1a", 0.9503, 0.2447, 0.5424], ["O", "1a", 0, 0.8132, 0.6162], ["O", "1a", 0.045, 0.8991, 0.261], ["O", "1a", 0.0863, 0.7431, 0.9424], ["O", "1a", 0.1155, 0.3126, 0.494], ["O", "1a", 0.1806, 0.3915, 0.9809], ["O", "1a", 0.2445, 0.5858, 0.4412], ["O", "1a", 0.2614, 0.0429, 0.8992], ["O", "1a", 0.3126, 0.4944, 0.1157], ["O", "1a", 0.3918, 0.977, 0.1822], ["O", "1a", 0.4066, 0.5701, 0.7524], ["O", "1a", 0.4417, 0.243, 0.586], ["O", "1a", 0.4934, 0.1151, 0.3124], ["O", "1a", 0.5188, 0.8895, 0.6592], ["O", "1a", 0.5713, 0.7511, 0.4069], ["O", "1a", 0.5877, 0.4399, 0.2435], ["O", "1a", 0.6168, 0.9987, 0.8129], ["O", "1a", 0.6601, 0.5177, 0.8902], ["O", "1a", 0.7429, 0.9424, 0.086], ["O", "1a", 0.7516, 0.4062, 0.5712], ["O", "1a", 0.8136, 0.6168, 0.9985], ["O", "1a", 0.8907, 0.6592, 0.5186], ["O", "1a", 0.9016, 0.2614, 0.0422], ["O", "1a", 0.9425, 0.086, 0.7424], ["O", "1a", 0.9798, 0.1825, 0.3903]], "relaxed_in": "r²SCAN+U (U = 2.4 eV on Ni, 2.3 eV on Co and 1.4 eV on Ti)", "starting_structure": "a calculated one from the Materials Project"}, "ground_state": {"method": "r²SCAN+U", "program": "dft", "energy_above_hull_meV_per_atom": 28, "band_gap_eV": 1.66, "magnetic_order": "ferrimagnetic", "kind_of_order_is_decided_in_this_method": false}, "notes_on_the_results": {"notes": ["Both edges belong to the majority spin.", "The remaining notes are on the crystal's structure and ground state.", "The crystal's structure is within 0.1 Å of space group R3.", "The crystal's relaxation began in space group R3 with 36 atoms in the primitive cell, and didn't keep that symmetry.", "The magnetic order is undecided, since the lowest states are too close to rank with confidence."]}, "run_times": {"this_property": ["HSE06 single point with band energies (36 atoms, 3×3×3 k-mesh, bands at 7 k-points, spin-polarised): 1.8 min on 32 vCPUs (AMD EPYC)."]}}